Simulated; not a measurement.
{"formula": "Y4RhSeS2", "space_group": "P2/m", "property": "plasma frequency and Fermi velocity", "method": {"name": "r²SCAN", "program": "The DFT code and BoltzTraP2 26.3.1", "known_error": "In our tests on 28 metals, its plasma frequencies missed the measured ones by 13% in the median and were mostly too high, most of all in the magnets Fe and FeSn, at 1.7 and 2.6 times the measured."}, "notes": ["BoltzTraP2 interpolated the bands from 846 irreducible k-points. The sums over the Fermi surface are at 300 K, without spin–orbit coupling. The plasma frequency is Drude's, unscreened. All electrons are taken to have one mean free path λ, which isn't calculated. Correlations that make electrons heavier are left out."], "values": {"plasma_frequency_eV": 2.86, "rms_fermi_velocity_1e5_m_per_s": 3.41, "resistivity_times_mean_free_path_1e-16_ohm_m2": 22.1, "lowest_plasma_frequency_eV": 2.45, "highest_plasma_frequency_eV": 3.16, "resistivity_times_mean_free_path_along_best_axis_1e-16_ohm_m2": 18.3, "resistivity_times_mean_free_path_along_worst_axis_1e-16_ohm_m2": 28.5}, "structure": {"cell": {"a": 6.983, "b": 3.939, "c": 6.99, "beta": 109.1}, "sites": [["Y", "2m", 0.2554, 0, 0.7643], ["Y", "2n", 0.2419, 0.5, 0.2333], ["Rh", "1a", 0, 0, 0], ["Se", "1f", 0, 0.5, 0.5], ["S", "1e", 0.5, 0.5, 0], ["S", "1g", 0.5, 0, 0.5]], "relaxed_in": "r²SCAN", "starting_structure": "a calculated one from the Alexandria database"}, "ground_state": {"method": "r²SCAN", "program": "dft", "energy_above_hull_meV_per_atom": 52, "magnetic_order": "none"}, "notes_on_the_results": {"notes": ["The plasma frequency is 3.16 eV along b, 2.91 at 8° from [101] and 2.45 at 8° from [10−1], with a root mean square of 2.86. On their own k-mesh, these sums have 0.61 states per eV and atom at the Fermi level.", "The resistivity times λ is 18.3 × 10⁻¹⁶ Ω m² along b, 21.7 at 12° from [101] and 28.5 at 12° from [10−1], with a harmonic mean of 22.1."]}, "run_times": {"this_property": ["r²SCAN single point with band energies, 5 runs (8 atoms, 250 k-points): from 8 s (bands at 113 k-points) to 16 s (bands at 846 k-points) on 16 vCPUs (AMD EPYC), summing to 59 s.", "BoltzTraP2, band interpolation and Boltzmann transport, 3 runs (8 atoms, 3 bands): from 3 s (113 irreducible k-points) to 4 s (846 irreducible k-points) on 4 vCPUs (Intel Xeon), summing to 10 s.", "Together these used 16 vCPU-minutes."]}}